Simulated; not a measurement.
{"step": "Mo(NH2)I4* → Mo(HI)(NH)I3*", "face": "β-Mo₂N(001)", "about": "Part of a network of reactions for the thermal atomic layer deposition of Mo2N on itself. The slab was cut from the crystal at rev-vdW-DF2's lattice (a = 4.244, c = 7.987 Å), and is 10.3 Å thick, with its lowest 67% of atoms held and Mo and N outermost. In rev-vdW-DF2 it had the lowest surface energy of 12 endings with the film's own formula, of 8 low-index faces that aren't polar, each in its smallest cell. In rev-vdW-DF2's tests of this slab with Cl, CO and an adatom, a finer k-mesh than the energies' moved an energy of adsorption by up to 0.03 eV (1.3%), a wider cell (where the site was the same) by 0.01 eV (0.4%), and more held layers by 0.01 eV (0.6%), where the percentages are of those energies' mean size. In rev-vdW-DF2 3.5% of the bulk crystal's phonon modes are imaginary, down to 125i cm⁻¹, so it may distort, though this slab didn't. By that functional's static energies this ending would take up more N wherever the film is stable, so a lone fragment here binds to a face that would probably be partly covered. Vibrations are taken on a rigid slab, so by the reduced mass the stretch of a bond to one of its N, other than H's, can be a quarter or more too low. The film is taken to be this form of the crystal, though it may grow in another, or be amorphous.", "method": "Plane-wave PAW DFT in our DFT code. rev-vdW-DF2 made the structures and vibrations, from starts that learned potentials proposed, and r²SCAN+rVV10, optB88-vdW and RPBE are single points on those structures. optB88-vdW is close kin to rev-vdW-DF2, so their agreement shows little, and RPBE has no dispersion, so it binds large fragments too weakly. A star marks what is adsorbed. Each fragment is alone in its cell on a clean face, where a film that grows is crowded and rough. Energies are electronic, with no zero-point energy unless they say so. The slab is Mo72N36, with its lowest 72 atoms held, in a cell of 1.08 nm² by 27.5 Å, with a dipole correction. Its k-mesh is 2×2 shifted for structures and 3×3 shifted for energies, which are extrapolated from a Gaussian smearing of 0.2 eV. Each energy had a search for lower electronic states. rev-vdW-DF2's also tested for a magnet, and the other methods have spin only where it found one. Wavenumbers are with the slab held still, so by the reduced mass the stretch of a bond to one of its atoms is too low, by up to about half where that atom is much the lighter. Reactants and products are each at their lowest found, and apart, from runs that aren't among those timed here. Atoms count as bonded within 1.22 times the sum of their covalent radii plus 0.1 Å, and hollows of different stacking aren't told apart.", "search": "The learned potential PET-MAD began 36 scans and 80 guesses with the bonds half made, and refined the lowest. Another learned potential climbed from 32 copies of the lowest tops. A second search began from a low pose of Mo(NH2)I4* that DFT had relaxed. DFT tried 1 of the lowest paths, and a lower one may exist. Moves between sites and conformers are taken to be faster than the step. One calculator jumped between all these structures, which is the likely cause of any warning on its trajectory's energy.", "known_errors": ["Against 15 barriers of small molecules on Ru, Rh, Ir and NiAl, derived from measurements (three are those of functionals that match molecular beams, one of them RPBE), the mean absolute error was 0.41 eV (46% of the mean size) in rev-vdW-DF2, 0.50 (55%) in r²SCAN+rVV10, 0.35 (39%) in optB88-vdW and 0.16 (18%) in RPBE. On average rev-vdW-DF2 put the 7 from the gas 0.56 eV (77%) too low, the 5 splittings on the surface 0.29 eV (31%) too low and the 3 recombinations 0.28 eV (22%) too high. In rev-vdW-DF2, 29 differences between them of over 0.2 eV (0.87 on average) were 58% off, and 86% had the right sign. So rev-vdW-DF2 missed our pass mark (0.2 eV and 25%, with differences under 50% off and 85% right in sign). RPBE met it. Trends between faces are barely tested. No measured case had a halogen, a precursor or a large ligand, or was on Mo or a silicide.", "In all 26 whole reactions that were checked against tabulated enthalpies (of metal halides, carbonyls and RuO₄), all four methods put the way from the gaseous precursor to the film too far uphill, by a mean 1.6 to 1.9 eV a molecule (47% to 57% of the mean size). Their spread doesn't show this error, and how it's shared among the steps is unknown.", "A random 162 steps were searched again on PET-MAD alone, about three times as hard and from another seed. In rev-vdW-DF2 its top was over 0.1 eV lower (about 14% of a typical barrier) in 24, and that much higher in 11. Only 10 of the lower ones were converged saddles that lead to the products, and those were at most 0.5 eV lower.", "As a test of the program alone, VASP made r²SCAN+rVV10 single points on the same structures for 1099 steps of smaller fragments without spin. Its barriers differed from our DFT code's by a mean 0.004 eV (0.6% of their mean size), and by at most 0.03."], "outcome": "On the lowest proposed path DFT couldn't converge this step's saddle, so the barrier is only an estimate, which may be too high or too low. The top is no stationary point: DFT relaxed it with its reacting coordinates held where PET-MAD's path was highest, and with springs on any other bond within the adsorbate that was about to part. ", "reaction_energy_eV": {"rev-vdW-DF2": 1.81, "r²SCAN+rVV10": 1.91, "optB88-vdW": 1.75, "RPBE": 1.48, "range": "0.43 eV, 25% of their mean size (0.16 eV without RPBE)", "signs": "agree"}, "in_rev-vdW-DF2": {"apart": {"Mo(NH2)I4*": "Mo to 3 Mo and 1 N; I to 3 Mo; I to 2 Mo; I to 4 Mo; N to 1 Mo", "Mo(HI)(NH)I3*": "Mo to 4 Mo; I to 1 Mo (×2); I to 2 Mo; N to 1 Mo"}, "at_the_top": {"bonds_to_the_slab_Å": {"Mo1–Mo(s)": [2.77, 2.77, 2.78, 3.03], "I2–Mo(s)": [2.75, 3.27], "I3–Mo(s)": [2.76, 3.14], "I5–Mo(s)": [2.8], "N6–Mo(s)": [2.01]}, "own_bonds_Å": {"Mo1–I2": 3.28, "Mo1–I3": 3.28, "Mo1–I4": 2.97, "Mo1–I5": 2.83, "Mo1–N6": 1.89, "I4–H7": 1.64, "N6–H8": 1.03}, "bader_charge_e": -1.15, "bader_charges_e": {"Mo1": 0.81, "I2": -0.41, "I3": -0.41, "I4": 0.11, "I5": -0.43, "N6": -1.13, "H7": -0.03, "H8": 0.35}, "work_function_eV": {"clean": 4.15, "with_it": 3.82}, "d_band_centre_of_the_bonded_atoms_when_clean_eV": -0.28, "largest_move_of_a_slab_atom_Å": 0.24, "wavenumbers_cm-1": "274i 37i 23i 31 37 38 44 52 52 77 92 109 123 124 148 186 204 246 409 534 672 796 2102 3320"}}, "doubts": ["Some of these results are doubtful; see the notes after them."], "notes_on_the_results": {"doubts": ["Mo(HI)(NH)I3* had the program's warning on its electronic state: density in vacuum."]}, "run_times": ["a search for a fragment's poses with the learned potential PET-MAD (116 atoms): 1,170 s on 16 vCPUs (AMD EPYC).", "a search for a step's saddles with the learned potential PET-MAD, 2 runs (116 atoms): 2,720 to 5,779 s each on 16 vCPUs (AMD EPYC, Intel Xeon).", "rev-vdW-DF2 search for a saddle and its ends in our DFT code, with the learned potential PET-MAD choosing the steps (116 atoms): 1,964 s on 16 vCPUs (AMD EPYC).", "rev-vdW-DF2 relaxation of a slab in our DFT code (108 atoms): 56 s on 16 vCPUs (AMD EPYC).", "rev-vdW-DF2 single point on a slab in our DFT code, with a search for lower electronic states, 3 runs (108 to 116 atoms): 31 to 1,487 s each on 16 vCPUs (AMD EPYC, Intel Xeon).", "r²SCAN+rVV10 single point on a slab in our DFT code, with a search for lower electronic states, 2 runs (108 to 116 atoms): 227 to 303 s each on 16 vCPUs (AMD EPYC).", "optB88-vdW single point on a slab in our DFT code, with a search for lower electronic states, 2 runs (108 to 116 atoms): 68 to 95 s each on 16 vCPUs (AMD EPYC, Intel Xeon).", "RPBE single point on a slab in our DFT code, with a search for lower electronic states, 2 runs (108 to 116 atoms): 122 to 249 s each on 16 vCPUs (Intel Xeon).", "searches for saddles and their ends with a learned potential, and not DFT (116 atoms): 35 s on one shared H100.", "rev-vdW-DF2 force constants of an adsorbate by finite differences in our DFT code, 2 runs (116 atoms): 441 to 462 s each on 16 vCPUs (AMD EPYC)."]}